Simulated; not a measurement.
{"formula": "Y3Pd3Al2", "space_group": "P6_3/mcm", "property": "plasma frequency and Fermi velocity", "method": {"name": "r²SCAN", "program": "The DFT code and BoltzTraP2 26.3.1", "known_error": "In our tests on 28 metals, its plasma frequencies missed the measured ones by 13% in the median and were mostly too high, most of all in the magnets Fe and FeSn, at 1.7 and 2.6 times the measured."}, "notes": ["BoltzTraP2 interpolated the bands from 952 irreducible k-points. The sums over the Fermi surface are at 300 K, without spin–orbit coupling. The plasma frequency is Drude's, unscreened. All electrons are taken to have one mean free path λ, which isn't calculated. Correlations that make electrons heavier are left out."], "structure": {"cell": {"a": 8.18, "c": 5.604}, "sites": [["Y", "6g", 0.2671, 0, 0.25], ["Pd", "6g", 0.5971, 0, 0.25], ["Al", "4d", "1/3", "2/3", 0]], "relaxed_in": "r²SCAN", "starting_structure": "a calculated one from the Alexandria database"}, "values": {"plasma_frequency_eV": 3.19, "rms_fermi_velocity_1e5_m_per_s": 3.62, "resistivity_times_mean_free_path_1e-16_ohm_m2": 19.9, "lowest_plasma_frequency_eV": 2.44, "highest_plasma_frequency_eV": 4.31, "resistivity_times_mean_free_path_along_best_axis_1e-16_ohm_m2": 12.1, "resistivity_times_mean_free_path_along_worst_axis_1e-16_ohm_m2": 29.3}, "ground_state": {"method": "r²SCAN", "program": "dft", "energy_above_hull_meV_per_atom": 92, "magnetic_order": "none"}, "notes_on_the_results": {"notes": ["The plasma frequency is 2.44 eV in the ab plane and 4.31 along c, with a root mean square of 3.19. On their own k-mesh, these sums have 0.60 states per eV and atom at the Fermi level.", "The resistivity times λ is 29.3 × 10⁻¹⁶ Ω m² in the ab plane and 12.1 along c, with a harmonic mean of 19.9."]}, "run_times": {"this_property": ["r²SCAN single point with band energies, 10 runs (16 atoms, 175 k-points): from 9 s (bands at 70 k-points) to 76 s (bands at 320 k-points) on 16 vCPUs (Intel Xeon), summing to 4.6 min.", "BoltzTraP2, band interpolation and Boltzmann transport, 5 runs (16 atoms, 9 bands): from 3 s (35 irreducible k-points) to 10 s (952 irreducible k-points) on 4 vCPUs (AMD EPYC), summing to 23 s.", "Together these used 75 vCPU-minutes."]}}